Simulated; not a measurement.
{"material": "amorphous Si₀.₈Er₀.₂O₁.₉ on GaN", "family": "amorphous insulators on GaN and silicon carbide", "design": {"channel": "GaN", "host": "Si", "guest": "Er", "share": 0.2, "nitrogen": 0}, "what": "one periodic stack of amorphous Si₀.₈Er₀.₂O₁.₉ and GaN(0001), with two interfaces", "formula": "Er8Ga120H18N120O85Si32", "method": "Quenched from the melt with the learned potential PET-MAD, and partly relaxed in r²SCAN (our DFT code) with the channel's inner planes held. The barriers use this stack's line-up, HSE06 edges for the channel, and dielectric-dependent PBE0 edges for the vibrating glass. The channel is two mirrored halves, whose backs are capped with hydrogen and face each other across a gap.", "check_against_measurements": {"summary": "Barriers for holes were compared with 18 photoemission values from three groups, mostly of simple oxides on GaN. A change of insulator within one group's values was 0.63 eV off, against 1.03 eV for predicting no change, but among the metal oxides alone it was hardly better than predicting no change. Barriers for electrons failed the same check (1.6 eV off, no better than no change), and oxynitrides, the interface's own dipole and the other properties are unchecked.", "properties": {"barrier for holes": {"bar": "missed, with an error in a change of 0.63 eV, where 0.5 was allowed and predicting no change gives 1.03", "least_change_taken_as_resolved": "0.65 eV"}}, "failed": {"barrier for electrons": "an error in a change of 1.63 eV, against a bar of 0.50 and 1.60 for predicting no change"}}, "known_limit": "Against 12 measured cases on GaN and SiC, ten of this method's conduction edges were within about 0.8 eV, as often high as low. MgO's was about 3 eV too low, and that of an oxide of Al and Ti 1.5 eV too high. So a change in the barrier for electrons between insulators was no better than predicting none. Where our DFT code holds a lanthanide's 4f shell in the core, it uses pslibrary's PAW files with an added f projector. That projector was set by agreement with VASP, so a repeat in VASP isn't wholly independent.", "caveats": ["The learned potential treated Er as Y. DFT has Er with its 4f shell in the core, so the edges leave out any 4f levels.", "By our own rule, a cell is partly crystallised if its cations' strongest Bragg peak is over half a perfect crystal's. Glassy ones have 0.15 to 0.4 of it, and some lie between.", "The hybrid's gaps of these glasses can miss those of real films by about 2 eV either way. Silica's is 9.9 eV against a measured 8.9 (Afanas'ev and Stesmans, 2000), and MgO's barriers on GaN are 2.3 eV for holes and 0.1 for electrons, against a measured 1.2 and 2.8 (Supardan and colleagues, 2019)."], "against_photoemission": "This very pair wasn't compared. In the check's SiO₂ on GaN, the barrier for holes is within 0.1 eV of the median of 2 series of measurements (whose values span 1.2 eV). This design may miss by another amount.", "quench_ps": 13.8, "partly_crystallised": false, "strongest_bragg_peak_of_the_cations": 0.246, "barriers_ev": {"electrons": 2.587, "holes": 2.634}, "r2scan_gap_at_one_k_point_ev": 2.383, "largest_force_left_ev_angstrom": 0.101, "structure_from_learned_potential": {"lattice_angstrom": [[9.567, 5.524, 0.0], [-9.567, 5.524, 0.0], [0.0, 0.0, 47.237]], "sites_fractional": [["Ga", 0.9915, 0.4904, 0.5946], ["Ga", 0.1581, 0.8215, 0.5933], ["Ga", 0.0049, 0.9946, 0.5934], ["Ga", 0.1594, 0.322, 0.5947], ["Ga", 0.3265, 0.6502, 0.5966], ["Ga", 0.3308, 0.1667, 0.5925], ["Ga", 0.5004, 0.498, 0.5933], ["Ga", 0.6722, 0.8322, 0.5957], ["Ga", 0.4935, 0.9978, 0.598], ["Ga", 0.6709, 0.3325, 0.5872], ["Ga", 0.8317, 0.6615, 0.5933], ["Ga", 0.8296, 0.162, 0.5963], ["N", 0.1641, 0.6557, 0.5814], ["N", 0.3276, 0.9949, 0.5814], ["N", 0.1641, 0.1619, 0.5788], ["N", 0.3287, 0.4882, 0.5803], ["N", 0.4973, 0.8288, 0.5847], ["N", 0.5043, 0.3337, 0.5794], ["N", 0.668, 0.6669, 0.58], ["N", 0.8369, 0.999, 0.5813], ["N", 0.6607, 0.1599, 0.581], ["N", 0.8335, 0.4999, 0.578], ["N", 0.9947, 0.8251, 0.5788], ["N", 0.9935, 0.3267, 0.5807], ["Ga", 0.1665, 0.6646, 0.5397], ["Ga", 0.3327, 0.9992, 0.5397], ["Ga", 0.1658, 0.1664, 0.5385], ["Ga", 0.332, 0.4981, 0.5394], ["Ga", 0.4995, 0.8324, 0.5409], ["Ga", 0.4996, 0.3339, 0.538], ["Ga", 0.6675, 0.6674, 0.5391], ["Ga", 0.8344, 0.0001, 0.5398], ["Ga", 0.666, 0.1639, 0.539], ["Ga", 0.8349, 0.5018, 0.5375], ["Ga", 0.9992, 0.8326, 0.5385], ["Ga", 0.999, 0.3322, 0.5396], ["N", 0.0, 0.5, 0.5254], ["N", 0.1667, 0.8333, 0.5254], ["N", 0.0, 0.0, 0.5254], ["N", 0.1667, 0.3333, 0.5254], ["N", 0.3333, 0.6667, 0.5254], ["N", 0.3333, 0.1667, 0.5254], ["N", 0.5, 0.5, 0.5254], ["N", 0.6667, 0.8333, 0.5254], ["N", 0.5, 0.0, 0.5254], ["N", 0.6667, 0.3333, 0.5254], ["N", 0.8333, 0.6667, 0.5254], ["N", 0.8333, 0.1667, 0.5254], ["Ga", 0.0, 0.5, 0.484], ["Ga", 0.1667, 0.8333, 0.484], ["Ga", 0.0, 0.0, 0.484], ["Ga", 0.1667, 0.3333, 0.484], ["Ga", 0.3333, 0.6667, 0.484], ["Ga", 0.3333, 0.1667, 0.484], ["Ga", 0.5, 0.5, 0.484], ["Ga", 0.6667, 0.8333, 0.484], ["Ga", 0.5, 0.0, 0.484], ["Ga", 0.6667, 0.3333, 0.484], ["Ga", 0.8333, 0.6667, 0.484], ["Ga", 0.8333, 0.1667, 0.484], ["N", 0.1667, 0.6667, 0.4705], ["N", 0.3333, 1.0, 0.4705], ["N", 0.1667, 0.1667, 0.4705], ["N", 0.3333, 0.5, 0.4705], ["N", 0.5, 0.8333, 0.4705], ["N", 0.5, 0.3333, 0.4705], ["N", 0.6667, 0.6667, 0.4705], ["N", 0.8333, 1.0, 0.4705], ["N", 0.6667, 0.1667, 0.4705], ["N", 0.8333, 0.5, 0.4705], ["N", 0.0, 0.8333, 0.4705], ["N", 1.0, 0.3333, 0.4705], ["Ga", 0.1667, 0.6667, 0.429], ["Ga", 0.3333, 1.0, 0.429], ["Ga", 0.1667, 0.1667, 0.429], ["Ga", 0.3333, 0.5, 0.429], ["Ga", 0.5, 0.8333, 0.429], ["Ga", 0.5, 0.3333, 0.429], ["Ga", 0.6667, 0.6667, 0.429], ["Ga", 0.8333, 1.0, 0.429], ["Ga", 0.6667, 0.1667, 0.429], ["Ga", 0.8333, 0.5, 0.429], ["Ga", 0.0, 0.8333, 0.429], ["Ga", 1.0, 0.3333, 0.429], ["N", 0.0, 0.5, 0.4155], ["N", 0.1667, 0.8333, 0.4155], ["N", 0.0, 0.0, 0.4155], ["N", 0.1667, 0.3333, 0.4155], ["N", 0.3333, 0.6667, 0.4155], ["N", 0.3333, 0.1667, 0.4155], ["N", 0.5, 0.5, 0.4155], ["N", 0.6667, 0.8333, 0.4155], ["N", 0.5, 0.0, 0.4155], ["N", 0.6667, 0.3333, 0.4155], ["N", 0.8333, 0.6667, 0.4155], ["N", 0.8333, 0.1667, 0.4155], ["Ga", 0.0, 0.5, 0.374], ["Ga", 0.1667, 0.8333, 0.374], ["Ga", 0.0, 0.0, 0.374], ["Ga", 0.1667, 0.3333, 0.374], ["Ga", 0.3333, 0.6667, 0.374], ["Ga", 0.3333, 0.1667, 0.374], ["Ga", 0.5, 0.5, 0.374], ["Ga", 0.6667, 0.8333, 0.374], ["Ga", 0.5, 0.0, 0.374], ["Ga", 0.6667, 0.3333, 0.374], ["Ga", 0.8333, 0.6667, 0.374], ["Ga", 0.8333, 0.1667, 0.374], ["N", 0.1667, 0.6667, 0.3605], ["N", 0.3333, 1.0, 0.3605], ["N", 0.1667, 0.1667, 0.3605], ["N", 0.3333, 0.5, 0.3605], ["N", 0.5, 0.8333, 0.3605], ["N", 0.5, 0.3333, 0.3605], ["N", 0.6667, 0.6667, 0.3605], ["N", 0.8333, 1.0, 0.3605], ["N", 0.6667, 0.1667, 0.3605], ["N", 0.8333, 0.5, 0.3605], ["N", 0.0, 0.8333, 0.3605], ["N", 1.0, 0.3333, 0.3605], ["H", 0.3333, 1.0, 0.3389], ["H", 0.1667, 0.1667, 0.3389], ["H", 0.3333, 0.5, 0.3389], ["H", 0.5, 0.8333, 0.3389], ["H", 0.6667, 0.6667, 0.3389], ["H", 0.6667, 0.1667, 0.3389], ["H", 0.8333, 0.5, 0.3389], ["H", 0.0, 0.8333, 0.3389], ["H", 1.0, 0.3333, 0.3389], ["Ga", 0.9939, 0.4999, 0.0004], ["Ga", 0.1732, 0.8408, 0.0018], ["Ga", 0.0049, 0.0054, 0.9983], ["Ga", 0.167, 0.3416, 0.9992], ["Ga", 0.3371, 0.6684, 0.0001], ["Ga", 0.3334, 0.1683, 0.0036], ["Ga", 0.5053, 0.5023, 0.0016], ["Ga", 0.6698, 0.8362, 0.0006], ["Ga", 0.5025, 0.0025, 0.0007], ["Ga", 0.6705, 0.337, 0.0004], ["Ga", 0.8458, 0.679, 0.9972], ["Ga", 0.8375, 0.166, 0.9973], ["N", 0.1672, 0.6666, 0.0122], ["N", 0.3381, 0.0037, 0.0156], ["N", 0.167, 0.1734, 0.0129], ["N", 0.3363, 0.5011, 0.0139], ["N", 0.5023, 0.8369, 0.0139], ["N", 0.5029, 0.336, 0.0145], ["N", 0.6749, 0.6702, 0.0131], ["N", 0.8371, 0.0014, 0.0129], ["N", 0.6738, 0.1705, 0.0126], ["N", 0.831, 0.5076, 0.0138], ["N", 0.0052, 0.8417, 0.0138], ["N", 0.9982, 0.3348, 0.0131], ["Ga", 0.1667, 0.6662, 0.0545], ["Ga", 0.3342, 0.0001, 0.056], ["Ga", 0.1656, 0.1674, 0.0547], ["Ga", 0.3334, 0.4997, 0.055], ["Ga", 0.5005, 0.8339, 0.055], ["Ga", 0.5011, 0.3342, 0.0555], ["Ga", 0.669, 0.6675, 0.0545], ["Ga", 0.8341, 0.0005, 0.0543], ["Ga", 0.6685, 0.1673, 0.0543], ["Ga", 0.8326, 0.5016, 0.0548], ["Ga", 0.9997, 0.8343, 0.0547], ["Ga", 0.9992, 0.3328, 0.0545], ["N", 0.0, 0.5, 0.0685], ["N", 0.1667, 0.8333, 0.0685], ["N", 0.0, 0.0, 0.0685], ["N", 0.1667, 0.3333, 0.0685], ["N", 0.3333, 0.6667, 0.0685], ["N", 0.3333, 0.1667, 0.0685], ["N", 0.5, 0.5, 0.0685], ["N", 0.6667, 0.8333, 0.0685], ["N", 0.5, 0.0, 0.0685], ["N", 0.6667, 0.3333, 0.0685], ["N", 0.8333, 0.6667, 0.0685], ["N", 0.8333, 0.1667, 0.0685], ["Ga", 0.0, 0.5, 0.11], ["Ga", 0.1667, 0.8333, 0.11], ["Ga", 0.0, 0.0, 0.11], ["Ga", 0.1667, 0.3333, 0.11], ["Ga", 0.3333, 0.6667, 0.11], ["Ga", 0.3333, 0.1667, 0.11], ["Ga", 0.5, 0.5, 0.11], ["Ga", 0.6667, 0.8333, 0.11], ["Ga", 0.5, 0.0, 0.11], ["Ga", 0.6667, 0.3333, 0.11], ["Ga", 0.8333, 0.6667, 0.11], ["Ga", 0.8333, 0.1667, 0.11], ["N", 0.1667, 0.6667, 0.1235], ["N", 0.3333, 1.0, 0.1235], ["N", 0.1667, 0.1667, 0.1235], ["N", 0.3333, 0.5, 0.1235], ["N", 0.5, 0.8333, 0.1235], ["N", 0.5, 0.3333, 0.1235], ["N", 0.6667, 0.6667, 0.1235], ["N", 0.8333, 1.0, 0.1235], ["N", 0.6667, 0.1667, 0.1235], ["N", 0.8333, 0.5, 0.1235], ["N", 0.0, 0.8333, 0.1235], ["N", 1.0, 0.3333, 0.1235], ["Ga", 0.1667, 0.6667, 0.1649], ["Ga", 0.3333, 1.0, 0.1649], ["Ga", 0.1667, 0.1667, 0.1649], ["Ga", 0.3333, 0.5, 0.1649], ["Ga", 0.5, 0.8333, 0.1649], ["Ga", 0.5, 0.3333, 0.1649], ["Ga", 0.6667, 0.6667, 0.1649], ["Ga", 0.8333, 1.0, 0.1649], ["Ga", 0.6667, 0.1667, 0.1649], ["Ga", 0.8333, 0.5, 0.1649], ["Ga", 0.0, 0.8333, 0.1649], ["Ga", 1.0, 0.3333, 0.1649], ["N", 0.0, 0.5, 0.1785], ["N", 0.1667, 0.8333, 0.1785], ["N", 0.0, 0.0, 0.1785], ["N", 0.1667, 0.3333, 0.1785], ["N", 0.3333, 0.6667, 0.1785], ["N", 0.3333, 0.1667, 0.1785], ["N", 0.5, 0.5, 0.1785], ["N", 0.6667, 0.8333, 0.1785], ["N", 0.5, 0.0, 0.1785], ["N", 0.6667, 0.3333, 0.1785], ["N", 0.8333, 0.6667, 0.1785], ["N", 0.8333, 0.1667, 0.1785], ["Ga", 0.0, 0.5, 0.2199], ["Ga", 0.1667, 0.8333, 0.2199], ["Ga", 0.0, 0.0, 0.2199], ["Ga", 0.1667, 0.3333, 0.2199], ["Ga", 0.3333, 0.6667, 0.2199], ["Ga", 0.3333, 0.1667, 0.2199], ["Ga", 0.5, 0.5, 0.2199], ["Ga", 0.6667, 0.8333, 0.2199], ["Ga", 0.5, 0.0, 0.2199], ["Ga", 0.6667, 0.3333, 0.2199], ["Ga", 0.8333, 0.6667, 0.2199], ["Ga", 0.8333, 0.1667, 0.2199], ["N", 0.1667, 0.6667, 0.2335], ["N", 0.3333, 1.0, 0.2335], ["N", 0.1667, 0.1667, 0.2335], ["N", 0.3333, 0.5, 0.2335], ["N", 0.5, 0.8333, 0.2335], ["N", 0.5, 0.3333, 0.2335], ["N", 0.6667, 0.6667, 0.2335], ["N", 0.8333, 1.0, 0.2335], ["N", 0.6667, 0.1667, 0.2335], ["N", 0.8333, 0.5, 0.2335], ["N", 0.0, 0.8333, 0.2335], ["N", 1.0, 0.3333, 0.2335], ["H", 0.3333, 1.0, 0.2551], ["H", 0.1667, 0.1667, 0.2551], ["H", 0.3333, 0.5, 0.2551], ["H", 0.5, 0.8333, 0.2551], ["H", 0.6667, 0.6667, 0.2551], ["H", 0.6667, 0.1667, 0.2551], ["H", 0.8333, 0.5, 0.2551], ["H", 0.0, 0.8333, 0.2551], ["H", 1.0, 0.3333, 0.2551], ["O", 0.1487, 0.7862, 0.873], ["O", 0.9508, 0.5727, 0.6751], ["O", 0.6531, 0.8066, 0.9621], ["O", 0.6092, 0.889, 0.8602], ["O", 0.7308, 0.8535, 0.6347], ["Si", 0.1476, 0.658, 0.73], ["O", 0.3375, 0.8124, 0.7995], ["O", 0.9777, 0.3884, 0.9196], ["O", 0.222, 0.9397, 0.6687], ["Si", 0.0443, 0.7066, 0.846], ["Si", 0.0556, 0.7933, 0.9425], ["Si", 0.414, 0.9016, 0.7207], ["O", 0.8274, 0.9583, 0.9151], ["O", 0.419, 0.563, 0.8688], ["Si", 0.9437, 0.685, 0.6956], ["O", 0.0284, 0.2557, 0.7379], ["Si", 0.7219, 0.6656, 0.7383], ["Er", 0.6859, 0.6752, 0.6649], ["Si", 0.3733, 0.303, 0.8021], ["O", 0.178, 0.1626, 0.6722], ["O", 0.5571, 0.9112, 0.7314], ["Si", 0.4847, 0.1566, 0.9516], ["O", 0.9175, 0.4684, 0.965], ["O", 0.6646, 0.5591, 0.8857], ["O", 0.2976, 0.7388, 0.7148], ["O", 0.0814, 0.6689, 0.816], ["O", 0.2145, 0.323, 0.8523], ["Si", 0.6776, 0.9024, 0.7142], ["O", 0.3776, 0.3701, 0.9096], ["Si", 0.9688, 0.087, 0.7436], ["O", 0.4442, 0.2617, 0.7294], ["O", 0.2545, 0.2869, 0.78], ["O", 0.0537, 0.979, 0.63], ["O", 0.1455, 0.8959, 0.7858], ["O", 0.0204, 0.8418, 0.8423], ["Si", 0.0809, 0.8765, 0.6492], ["O", 0.4633, 0.1877, 0.9191], ["O", 0.449, 0.0102, 0.6353], ["O", 0.4964, 0.6715, 0.674], ["O", 0.8495, 0.1368, 0.9591], ["O", 0.5226, 0.5276, 0.9616], ["O", 0.6669, 0.7514, 0.7186], ["Si", 0.947, 0.5045, 0.9324], ["O", 0.4883, 0.2883, 0.7835], ["Si", 0.0736, 0.8832, 0.8799], ["Er", 0.5864, 0.4255, 0.9259], ["Si", 0.1694, 0.16, 0.8451], ["O", 0.9553, 0.8078, 0.6743], ["O", 0.3619, 0.615, 0.7696], ["O", 0.8331, 0.2731, 0.7043], ["O", 0.6907, 0.4085, 0.6659], ["O", 0.8068, 0.6135, 0.632], ["Si", 0.1814, 0.7731, 0.7902], ["O", 0.08, 0.3307, 0.6837], ["O", 0.6976, 0.3578, 0.7439], ["O", 0.8264, 0.7516, 0.7631], ["Si", 0.7659, 0.9967, 0.6526], ["Si", 0.9314, 0.1441, 0.8072], ["O", 0.442, 0.443, 0.8214], ["O", 0.1099, 0.9143, 0.9156], ["O", 0.0543, 0.2025, 0.9194], ["O", 0.0215, 0.093, 0.8281], ["Si", 0.3881, 0.0281, 0.6644], ["O", 0.9378, 0.059, 0.7784], ["O", 0.1485, 0.0607, 0.8736], ["O", 0.6721, 0.9373, 0.6813], ["Si", 0.9172, 0.0693, 0.9388], ["Si", 0.3976, 0.7037, 0.7979], ["Er", 0.2709, 0.0906, 0.7532], ["Si", 0.3775, 0.5115, 0.9011], ["O", 0.6217, 0.3078, 0.9615], ["O", 0.7905, 0.6255, 0.7103], ["O", 0.0047, 0.3059, 0.8024], ["O", 0.3005, 0.5733, 0.8217], ["O", 0.5095, 0.6504, 0.917], ["O", 0.373, 0.6633, 0.9625], ["O", 0.5249, 0.5609, 0.6301], ["Si", 0.3338, 0.2565, 0.6596], ["O", 0.8887, 0.4203, 0.628], ["O", 0.902, 0.7231, 0.9582], ["O", 0.817, 0.4958, 0.9125], ["O", 0.5906, 0.5235, 0.7507], ["O", 0.9188, 0.0719, 0.6664], ["O", 0.2939, 0.1707, 0.8248], ["Si", 0.3406, 0.4764, 0.8407], ["O", 0.2279, 0.4859, 0.91], ["O", 0.8232, 0.0135, 0.7279], ["O", 0.3652, 0.4104, 0.6687], ["O", 0.3478, 0.2512, 0.6262], ["Er", 0.6353, 0.265, 0.7019], ["O", 0.1378, 0.6588, 0.7645], ["Si", 0.1046, 0.3649, 0.9293], ["O", 0.3486, 0.1683, 0.9645], ["Er", 0.7028, 0.7987, 0.8851], ["O", 0.0966, 0.7655, 0.6296], ["O", 0.4936, 0.0258, 0.9623], ["O", 0.3523, 0.9608, 0.7434], ["Er", 0.1642, 0.426, 0.7711], ["O", 0.0873, 0.2667, 0.6301], ["O", 0.1813, 0.8747, 0.9641], ["Si", 0.5135, 0.67, 0.9522], ["Si", 0.8356, 0.4975, 0.6492], ["O", 0.9038, 0.7666, 0.889], ["O", 0.771, 0.0556, 0.8176], ["O", 0.0221, 0.0347, 0.9585], ["Si", 0.0678, 0.2107, 0.6618], ["O", 0.1576, 0.3724, 0.9611], ["O", 0.7443, 0.0971, 0.6314], ["O", 0.0767, 0.0397, 0.7357], ["O", 0.0653, 0.6654, 0.9273], ["Er", 0.9309, 0.8633, 0.8004], ["Si", 0.4021, 0.5555, 0.6517], ["Si", 0.9924, 0.3338, 0.7104], ["O", 0.4639, 0.0042, 0.6923], ["Er", 0.2275, 0.1438, 0.9252], ["O", 0.0819, 0.4905, 0.7255], ["Si", 0.8237, 0.5948, 0.885], ["Si", 0.6731, 0.8943, 0.8297], ["O", 0.7734, 0.8262, 0.8345], ["Si", 0.5617, 0.3632, 0.7521], ["O", 0.2928, 0.579, 0.6333], ["O", 0.56, 0.7972, 0.8057], ["O", 0.0589, 0.7293, 0.7196], ["O", 0.9017, 0.5701, 0.8583], ["O", 0.429, 0.1912, 0.672]]}, "structure_after_r2scan": {"lattice_angstrom": [[9.567, 5.524, 0.0], [-9.567, 5.524, 0.0], [0.0, 0.0, 47.237]], "sites_fractional": [["Ga", 0.9896, 0.4888, 0.5948], ["Ga", 0.1576, 0.8209, 0.5933], ["Ga", 0.0046, 0.9938, 0.5934], ["Ga", 0.1579, 0.321, 0.5948], ["Ga", 0.3264, 0.6508, 0.5967], ["Ga", 0.3301, 0.1667, 0.5924], ["Ga", 0.4996, 0.4977, 0.5932], ["Ga", 0.6719, 0.8314, 0.5958], ["Ga", 0.4927, 0.9976, 0.598], ["Ga", 0.6706, 0.3321, 0.5877], ["Ga", 0.8311, 0.6604, 0.593], ["Ga", 0.8277, 0.16, 0.5962], ["N", 0.1631, 0.6547, 0.5816], ["N", 0.3271, 0.9945, 0.5815], ["N", 0.1633, 0.1617, 0.5788], ["N", 0.3278, 0.4882, 0.5805], ["N", 0.4974, 0.8288, 0.5848], ["N", 0.5038, 0.3334, 0.5796], ["N", 0.6674, 0.6665, 0.58], ["N", 0.8362, 0.9979, 0.5814], ["N", 0.6599, 0.1592, 0.5811], ["N", 0.8331, 0.4992, 0.5779], ["N", 0.9945, 0.8245, 0.5788], ["N", 0.9921, 0.3257, 0.5808], ["Ga", 0.1663, 0.6644, 0.5398], ["Ga", 0.3326, 0.9991, 0.5397], ["Ga", 0.1656, 0.1664, 0.5386], ["Ga", 0.3318, 0.498, 0.5395], ["Ga", 0.4995, 0.8325, 0.541], ["Ga", 0.4998, 0.334, 0.5382], ["Ga", 0.6675, 0.6676, 0.5391], ["Ga", 0.8343, 1.0, 0.5399], ["Ga", 0.6658, 0.1639, 0.539], ["Ga", 0.8348, 0.5017, 0.5375], ["Ga", 0.9991, 0.8326, 0.5385], ["Ga", 0.9989, 0.3322, 0.5397], ["N", 0.0, 0.5, 0.5254], ["N", 0.1667, 0.8333, 0.5254], ["N", 0.0, 0.0, 0.5254], ["N", 0.1667, 0.3333, 0.5254], ["N", 0.3333, 0.6667, 0.5254], ["N", 0.3333, 0.1667, 0.5254], ["N", 0.5, 0.5, 0.5254], ["N", 0.6667, 0.8333, 0.5254], ["N", 0.5, 0.0, 0.5254], ["N", 0.6667, 0.3333, 0.5254], ["N", 0.8333, 0.6667, 0.5254], ["N", 0.8333, 0.1667, 0.5254], ["Ga", 0.0, 0.5, 0.484], ["Ga", 0.1667, 0.8333, 0.484], ["Ga", 0.0, 0.0, 0.484], ["Ga", 0.1667, 0.3333, 0.484], ["Ga", 0.3333, 0.6667, 0.484], ["Ga", 0.3333, 0.1667, 0.484], ["Ga", 0.5, 0.5, 0.484], ["Ga", 0.6667, 0.8333, 0.484], ["Ga", 0.5, 0.0, 0.484], ["Ga", 0.6667, 0.3333, 0.484], ["Ga", 0.8333, 0.6667, 0.484], ["Ga", 0.8333, 0.1667, 0.484], ["N", 0.1667, 0.6667, 0.4705], ["N", 0.3333, 1.0, 0.4705], ["N", 0.1667, 0.1667, 0.4705], ["N", 0.3333, 0.5, 0.4705], ["N", 0.5, 0.8333, 0.4705], ["N", 0.5, 0.3333, 0.4705], ["N", 0.6667, 0.6667, 0.4705], ["N", 0.8333, 1.0, 0.4705], ["N", 0.6667, 0.1667, 0.4705], ["N", 0.8333, 0.5, 0.4705], ["N", 0.0, 0.8333, 0.4705], ["N", 1.0, 0.3333, 0.4705], ["Ga", 0.1667, 0.6667, 0.429], ["Ga", 0.3333, 1.0, 0.429], ["Ga", 0.1667, 0.1667, 0.429], ["Ga", 0.3333, 0.5, 0.429], ["Ga", 0.5, 0.8333, 0.429], ["Ga", 0.5, 0.3333, 0.429], ["Ga", 0.6667, 0.6667, 0.429], ["Ga", 0.8333, 1.0, 0.429], ["Ga", 0.6667, 0.1667, 0.429], ["Ga", 0.8333, 0.5, 0.429], ["Ga", 0.0, 0.8333, 0.429], ["Ga", 1.0, 0.3333, 0.429], ["N", 0.0, 0.5, 0.4155], ["N", 0.1667, 0.8333, 0.4155], ["N", 0.0, 0.0, 0.4155], ["N", 0.1667, 0.3333, 0.4155], ["N", 0.3333, 0.6667, 0.4155], ["N", 0.3333, 0.1667, 0.4155], ["N", 0.5, 0.5, 0.4155], ["N", 0.6667, 0.8333, 0.4155], ["N", 0.5, 0.0, 0.4155], ["N", 0.6667, 0.3333, 0.4155], ["N", 0.8333, 0.6667, 0.4155], ["N", 0.8333, 0.1667, 0.4155], ["Ga", 0.0, 0.5, 0.374], ["Ga", 0.1667, 0.8333, 0.374], ["Ga", 0.0, 0.0, 0.374], ["Ga", 0.1667, 0.3333, 0.374], ["Ga", 0.3333, 0.6667, 0.374], ["Ga", 0.3333, 0.1667, 0.374], ["Ga", 0.5, 0.5, 0.374], ["Ga", 0.6667, 0.8333, 0.374], ["Ga", 0.5, 0.0, 0.374], ["Ga", 0.6667, 0.3333, 0.374], ["Ga", 0.8333, 0.6667, 0.374], ["Ga", 0.8333, 0.1667, 0.374], ["N", 0.1667, 0.6667, 0.3605], ["N", 0.3333, 1.0, 0.3605], ["N", 0.1667, 0.1667, 0.3605], ["N", 0.3333, 0.5, 0.3605], ["N", 0.5, 0.8333, 0.3605], ["N", 0.5, 0.3333, 0.3605], ["N", 0.6667, 0.6667, 0.3605], ["N", 0.8333, 1.0, 0.3605], ["N", 0.6667, 0.1667, 0.3605], ["N", 0.8333, 0.5, 0.3605], ["N", 0.0, 0.8333, 0.3605], ["N", 1.0, 0.3333, 0.3605], ["H", 0.3333, 1.0, 0.3389], ["H", 0.1667, 0.1667, 0.3389], ["H", 0.3333, 0.5, 0.3389], ["H", 0.5, 0.8333, 0.3389], ["H", 0.6667, 0.6667, 0.3389], ["H", 0.6667, 0.1667, 0.3389], ["H", 0.8333, 0.5, 0.3389], ["H", 0.0, 0.8333, 0.3389], ["H", 1.0, 0.3333, 0.3389], ["Ga", 0.9946, 0.5008, 0.0007], ["Ga", 0.1736, 0.8415, 0.0016], ["Ga", 0.0055, 0.0069, 0.9982], ["Ga", 0.1678, 0.3431, 0.9992], ["Ga", 0.3377, 0.6699, 0.0], ["Ga", 0.3336, 0.1693, 0.0034], ["Ga", 0.5061, 0.5035, 0.0015], ["Ga", 0.6703, 0.8373, 0.0005], ["Ga", 0.5033, 0.0045, 0.0004], ["Ga", 0.6713, 0.3385, 0.0002], ["Ga", 0.8468, 0.6807, 0.9972], ["Ga", 0.8381, 0.1672, 0.9973], ["N", 0.1679, 0.6677, 0.0123], ["N", 0.3388, 0.005, 0.0154], ["N", 0.1677, 0.1747, 0.0129], ["N", 0.3375, 0.5027, 0.0138], ["N", 0.5032, 0.8389, 0.0138], ["N", 0.5034, 0.337, 0.0143], ["N", 0.6756, 0.6715, 0.0131], ["N", 0.8377, 0.0025, 0.0128], ["N", 0.6748, 0.1721, 0.0125], ["N", 0.8316, 0.5088, 0.0138], ["N", 0.0062, 0.8432, 0.0137], ["N", 0.999, 0.3356, 0.0131], ["Ga", 0.1669, 0.6664, 0.0545], ["Ga", 0.3343, 0.0002, 0.0559], ["Ga", 0.1657, 0.1676, 0.0547], ["Ga", 0.3335, 0.4998, 0.055], ["Ga", 0.5005, 0.8343, 0.0549], ["Ga", 0.5011, 0.3344, 0.0554], ["Ga", 0.6691, 0.6676, 0.0545], ["Ga", 0.8342, 0.0006, 0.0543], ["Ga", 0.6686, 0.1675, 0.0543], ["Ga", 0.8325, 0.5018, 0.0549], ["Ga", 0.9997, 0.8344, 0.0547], ["Ga", 0.9992, 0.3329, 0.0545], ["N", 0.0, 0.5, 0.0685], ["N", 0.1667, 0.8333, 0.0685], ["N", 0.0, 0.0, 0.0685], ["N", 0.1667, 0.3333, 0.0685], ["N", 0.3333, 0.6667, 0.0685], ["N", 0.3333, 0.1667, 0.0685], ["N", 0.5, 0.5, 0.0685], ["N", 0.6667, 0.8333, 0.0685], ["N", 0.5, 0.0, 0.0685], ["N", 0.6667, 0.3333, 0.0685], ["N", 0.8333, 0.6667, 0.0685], ["N", 0.8333, 0.1667, 0.0685], ["Ga", 0.0, 0.5, 0.11], ["Ga", 0.1667, 0.8333, 0.11], ["Ga", 0.0, 0.0, 0.11], ["Ga", 0.1667, 0.3333, 0.11], ["Ga", 0.3333, 0.6667, 0.11], ["Ga", 0.3333, 0.1667, 0.11], ["Ga", 0.5, 0.5, 0.11], ["Ga", 0.6667, 0.8333, 0.11], ["Ga", 0.5, 0.0, 0.11], ["Ga", 0.6667, 0.3333, 0.11], ["Ga", 0.8333, 0.6667, 0.11], ["Ga", 0.8333, 0.1667, 0.11], ["N", 0.1667, 0.6667, 0.1235], ["N", 0.3333, 1.0, 0.1235], ["N", 0.1667, 0.1667, 0.1235], ["N", 0.3333, 0.5, 0.1235], ["N", 0.5, 0.8333, 0.1235], ["N", 0.5, 0.3333, 0.1235], ["N", 0.6667, 0.6667, 0.1235], ["N", 0.8333, 1.0, 0.1235], ["N", 0.6667, 0.1667, 0.1235], ["N", 0.8333, 0.5, 0.1235], ["N", 0.0, 0.8333, 0.1235], ["N", 1.0, 0.3333, 0.1235], ["Ga", 0.1667, 0.6667, 0.1649], ["Ga", 0.3333, 1.0, 0.1649], ["Ga", 0.1667, 0.1667, 0.1649], ["Ga", 0.3333, 0.5, 0.1649], ["Ga", 0.5, 0.8333, 0.1649], ["Ga", 0.5, 0.3333, 0.1649], ["Ga", 0.6667, 0.6667, 0.1649], ["Ga", 0.8333, 1.0, 0.1649], ["Ga", 0.6667, 0.1667, 0.1649], ["Ga", 0.8333, 0.5, 0.1649], ["Ga", 0.0, 0.8333, 0.1649], ["Ga", 1.0, 0.3333, 0.1649], ["N", 0.0, 0.5, 0.1785], ["N", 0.1667, 0.8333, 0.1785], ["N", 0.0, 0.0, 0.1785], ["N", 0.1667, 0.3333, 0.1785], ["N", 0.3333, 0.6667, 0.1785], ["N", 0.3333, 0.1667, 0.1785], ["N", 0.5, 0.5, 0.1785], ["N", 0.6667, 0.8333, 0.1785], ["N", 0.5, 0.0, 0.1785], ["N", 0.6667, 0.3333, 0.1785], ["N", 0.8333, 0.6667, 0.1785], ["N", 0.8333, 0.1667, 0.1785], ["Ga", 0.0, 0.5, 0.2199], ["Ga", 0.1667, 0.8333, 0.2199], ["Ga", 0.0, 0.0, 0.2199], ["Ga", 0.1667, 0.3333, 0.2199], ["Ga", 0.3333, 0.6667, 0.2199], ["Ga", 0.3333, 0.1667, 0.2199], ["Ga", 0.5, 0.5, 0.2199], ["Ga", 0.6667, 0.8333, 0.2199], ["Ga", 0.5, 0.0, 0.2199], ["Ga", 0.6667, 0.3333, 0.2199], ["Ga", 0.8333, 0.6667, 0.2199], ["Ga", 0.8333, 0.1667, 0.2199], ["N", 0.1667, 0.6667, 0.2335], ["N", 0.3333, 1.0, 0.2335], ["N", 0.1667, 0.1667, 0.2335], ["N", 0.3333, 0.5, 0.2335], ["N", 0.5, 0.8333, 0.2335], ["N", 0.5, 0.3333, 0.2335], ["N", 0.6667, 0.6667, 0.2335], ["N", 0.8333, 1.0, 0.2335], ["N", 0.6667, 0.1667, 0.2335], ["N", 0.8333, 0.5, 0.2335], ["N", 0.0, 0.8333, 0.2335], ["N", 1.0, 0.3333, 0.2335], ["H", 0.3333, 1.0, 0.2551], ["H", 0.1667, 0.1667, 0.2551], ["H", 0.3333, 0.5, 0.2551], ["H", 0.5, 0.8333, 0.2551], ["H", 0.6667, 0.6667, 0.2551], ["H", 0.6667, 0.1667, 0.2551], ["H", 0.8333, 0.5, 0.2551], ["H", 0.0, 0.8333, 0.2551], ["H", 1.0, 0.3333, 0.2551], ["O", 0.1486, 0.7915, 0.8725], ["O", 0.9481, 0.5731, 0.6752], ["O", 0.6536, 0.8091, 0.9619], ["O", 0.6142, 0.8942, 0.8619], ["O", 0.7304, 0.851, 0.6352], ["Si", 0.146, 0.6594, 0.7304], ["O", 0.3291, 0.8133, 0.8004], ["O", 0.9784, 0.391, 0.9196], ["O", 0.2213, 0.9422, 0.6686], ["Si", 0.0398, 0.7092, 0.8464], ["Si", 0.0558, 0.7958, 0.9423], ["Si", 0.4117, 0.9047, 0.7213], ["O", 0.8299, 0.9613, 0.9149], ["O", 0.4204, 0.5638, 0.8688], ["Si", 0.9412, 0.6856, 0.6958], ["O", 0.0231, 0.2565, 0.7387], ["Si", 0.7191, 0.6672, 0.7388], ["Er", 0.6878, 0.6732, 0.6641], ["Si", 0.3709, 0.3067, 0.8017], ["O", 0.1771, 0.1644, 0.6726], ["O", 0.5559, 0.9159, 0.7316], ["Si", 0.4844, 0.1593, 0.9512], ["O", 0.9199, 0.472, 0.9651], ["O", 0.6631, 0.5627, 0.887], ["O", 0.2966, 0.7412, 0.7153], ["O", 0.0716, 0.6697, 0.816], ["O", 0.2124, 0.3246, 0.8524], ["Si", 0.6752, 0.9037, 0.7146], ["O", 0.3773, 0.3727, 0.9099], ["Si", 0.9667, 0.088, 0.7441], ["O", 0.4397, 0.2586, 0.7296], ["O", 0.2531, 0.2902, 0.7792], ["O", 0.0532, 0.9797, 0.6299], ["O", 0.1385, 0.8976, 0.7859], ["O", 0.0142, 0.8435, 0.8427], ["Si", 0.0802, 0.877, 0.6492], ["O", 0.4611, 0.1913, 0.9189], ["O", 0.4491, 0.0112, 0.6356], ["O", 0.5022, 0.6713, 0.6743], ["O", 0.8513, 0.1392, 0.9589], ["O", 0.5245, 0.5297, 0.9612], ["O", 0.6628, 0.7533, 0.72], ["Si", 0.946, 0.5061, 0.9324], ["O", 0.4863, 0.291, 0.7834], ["Si", 0.0727, 0.8871, 0.88], ["Er", 0.5828, 0.4251, 0.926], ["Si", 0.168, 0.1624, 0.845], ["O", 0.9538, 0.8076, 0.6741], ["O", 0.3552, 0.6157, 0.7713], ["O", 0.8297, 0.2761, 0.7045], ["O", 0.6887, 0.4129, 0.6669], ["O", 0.805, 0.6125, 0.6318], ["Si", 0.174, 0.7743, 0.7905], ["O", 0.0757, 0.3296, 0.6844], ["O", 0.6945, 0.3593, 0.7431], ["O", 0.8227, 0.7514, 0.764], ["Si", 0.7647, 0.9948, 0.6529], ["Si", 0.929, 0.1455, 0.8074], ["O", 0.4377, 0.4473, 0.8207], ["O", 0.1117, 0.919, 0.9157], ["O", 0.0572, 0.2053, 0.9194], ["O", 0.0199, 0.0944, 0.8281], ["Si", 0.3877, 0.0299, 0.6645], ["O", 0.9337, 0.0573, 0.7788], ["O", 0.1486, 0.0639, 0.8735], ["O", 0.671, 0.9384, 0.6816], ["Si", 0.9196, 0.072, 0.9387], ["Si", 0.39, 0.7051, 0.7995], ["Er", 0.2684, 0.0922, 0.7539], ["Si", 0.3781, 0.5145, 0.9012], ["O", 0.6205, 0.3113, 0.9612], ["O", 0.7889, 0.6302, 0.7105], ["O", 0.0044, 0.307, 0.8017], ["O", 0.2936, 0.5756, 0.8233], ["O", 0.5098, 0.654, 0.917], ["O", 0.3738, 0.6649, 0.9624], ["O", 0.5268, 0.5618, 0.6301], ["Si", 0.3323, 0.2568, 0.6597], ["O", 0.8834, 0.4184, 0.6281], ["O", 0.9027, 0.7269, 0.9581], ["O", 0.8128, 0.4956, 0.9134], ["O", 0.5868, 0.523, 0.7501], ["O", 0.9182, 0.0715, 0.6663], ["O", 0.2913, 0.1741, 0.8242], ["Si", 0.3374, 0.4784, 0.841], ["O", 0.2278, 0.4886, 0.9096], ["O", 0.8223, 0.015, 0.7279], ["O", 0.3634, 0.4109, 0.6683], ["O", 0.3446, 0.2485, 0.6263], ["Er", 0.6329, 0.267, 0.7019], ["O", 0.1335, 0.6613, 0.7647], ["Si", 0.1056, 0.3675, 0.9292], ["O", 0.3464, 0.1682, 0.9642], ["Er", 0.7033, 0.801, 0.8861], ["O", 0.096, 0.766, 0.6296], ["O", 0.4961, 0.0301, 0.962], ["O", 0.3477, 0.9623, 0.7439], ["Er", 0.1618, 0.4253, 0.7708], ["O", 0.0884, 0.2701, 0.6306], ["O", 0.1824, 0.8722, 0.9639], ["Si", 0.5144, 0.6719, 0.9522], ["Si", 0.8328, 0.4971, 0.6495], ["O", 0.9029, 0.7696, 0.89], ["O", 0.7692, 0.057, 0.8181], ["O", 0.0244, 0.037, 0.9584], ["Si", 0.0664, 0.2118, 0.6622], ["O", 0.1594, 0.3751, 0.961], ["O", 0.7425, 0.0934, 0.6313], ["O", 0.0778, 0.0448, 0.7362], ["O", 0.0621, 0.6672, 0.9264], ["Er", 0.9264, 0.8659, 0.8009], ["Si", 0.4051, 0.558, 0.6519], ["Si", 0.9886, 0.3343, 0.711], ["O", 0.4617, 0.0062, 0.6927], ["Er", 0.2292, 0.1467, 0.9252], ["O", 0.0807, 0.4916, 0.7261], ["Si", 0.8219, 0.5974, 0.8862], ["Si", 0.671, 0.8964, 0.8309], ["O", 0.7704, 0.8268, 0.8345], ["Si", 0.5583, 0.3632, 0.7519], ["O", 0.2982, 0.5863, 0.6338], ["O", 0.5519, 0.7993, 0.8078], ["O", 0.0573, 0.7298, 0.7195], ["O", 0.8997, 0.5731, 0.8595], ["O", 0.4297, 0.1935, 0.6719]]}, "definitions": "The barrier for holes is the channel's valence edge less the insulator's, and that for electrons is the insulator's conduction edge less the channel's. By our own rule, the glass's valence edge passes over one filled level for every 20 anions, which in oxides usually puts it 0.2 to 0.7 eV under the highest, and with nitrogen can put it further. Its conduction edge passes over up to as many empty levels that are spread over fewer than ten atoms.", "run_times": ["r²SCAN and HSE06 on the channel's crystal in our DFT code (4 atoms): 11 s on 16 vCPUs (Intel Xeon).", "melt, quench and vibrations of the glass with PET-MAD, 6 runs (116 atoms): 2,197 to 2,399 s each on 4 vCPUs (AMD EPYC).", "r²SCAN relaxation of the glass in our DFT code, 6 runs (116 atoms): 163 to 704 s each on 16 vCPUs (AMD EPYC, Intel Xeon).", "levels of the glass in our DFT code, once with HSE06 and twice with dielectric-dependent PBE0, 6 runs (116 atoms): 194 to 747 s each on 16 vCPUs (AMD EPYC, Intel Xeon).", "melt and quench of the insulator on the channel with PET-MAD, 10 runs (293 atoms): 1,230 to 1,949 s each on 16 vCPUs (AMD EPYC).", "r²SCAN relaxation of the stack in our DFT code, 10 runs (383 atoms): 354 to 1,063 s each on 16 vCPUs (AMD EPYC, Intel Xeon)."]}